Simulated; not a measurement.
{"material": "amorphous SiO₂/largely crystalline HfO₂ with an oxide layer of 75% B and 25% In", "family": "dipole layers between amorphous silica and largely crystalline hafnia", "design": {"dopant": "B", "codopant": "In", "share": 25}, "added_cations_1e14_per_cm2": {"B": 5.44, "In": 1.81}, "method": "Learned potentials made this structure. NEP89 quenched the two films, and PET-MAD relaxed them, and then, with every mass set to 25 u, melted the middle of the stack at 5000 K, held it at 3200 K for 4.5 ps, cooled it to 1400 K in 9 ps and then to 100 K, and relaxed it. r²SCAN at 500 eV (PAW, Γ point, dipole correction) then relaxed it for up to 12 steps, towards 0.12 eV/Å. Atoms tagged 0 stayed where the potentials put them, and those tagged 2 moved as one body. The undoped stacks' and crystalline oxides' values were calculated beforehand in the DFT code, with the same PAW files. A threshold shift is the vacuum step of a blank, which is the same stack with a layer of HfO₂, less this stack's.", "check_against_measurements": "This method missed its check: for six elements, differences between mean shifts were 0.32 V off, where 0.25 was allowed and predicting no change gives 0.44. That supports a large change's direction, and not its size. The other quantities are unchecked. No measured shift was compared for B. No measured shift was compared for In.", "limits": "There is no silicon channel, gate metal or fixed charge, and the layer was put at the interface by hand. The potentials have no explicit long-range electrostatics. PET-MAD's energies favour large dipoles more than r²SCAN's do, so it probably exaggerates differences between layers. The slab's free faces can set its gap. The melt's height is fixed by an assumed volume for each oxide, which the added thickness mostly repeats.", "note": "This is one small glass. Its step scatters from glass to glass by 0.6 to 1.2 V, depending on the layer, so only the mean of many is a prediction. A state's shares are as the DFT code divides it among the atoms, and another division would give other shares.", "zero_of_the_shifts": "The blank only adds HfO₂ to HfO₂, which should shift nothing, yet its vacuum step lies 0.26 ± 0.05 V from that of the stack with no layer, for an unknown cause. So the zero of these shifts is unsure by about that much, and those from the blank were mostly more negative than the measured ones. This layer's mean shift is negative from the blank and positive from the stack with no layer, so the calculation doesn't show which way it moves a threshold.", "threshold_shift_of_all_cells_V": {"mean": -0.153, "standard_error": 0.076, "cells": 126, "mean_from_the_stack_with_no_layer": 0.111}, "r2SCAN": {"vacuum_step_hafnia_less_silica_eV": -1.668, "slab_gap_eV": 3.96, "highest_filled_state_shares": {"O": 0.95, "Si": 0.01, "Hf": 0.03, "B": 0.02, "In": 0.0}, "lowest_empty_state_shares": {"O": 0.46, "Si": 0.0, "Hf": 0.39, "B": 0.01, "In": 0.14}, "threshold_shift_V": 0.702, "largest_force_left_eV_per_angstrom": 0.113, "dopants": {"B": {"effective_coordination_number": 2.91, "oxygen_bond_angstrom": 1.366, "share_of_its_oxygens_on_Si": 0.35, "share_of_its_oxygens_on_Hf": 0.71}, "In": {"effective_coordination_number": 5.98, "oxygen_bond_angstrom": 2.169, "share_of_its_oxygens_on_Si": 0.09, "share_of_its_oxygens_on_Hf": 1.0}}, "Si_O_Si_bridges": 40, "oxygens_on_one_Si": 15, "O_O_bonds": 0}, "HSE06_on_that_structure": {"vacuum_step_hafnia_less_silica_eV": -1.782, "slab_gap_eV": 5.079}, "structure_from_the_learned_potentials": {"cell_angstrom": [10.5, 10.5, 28.0], "elements": "O Si Si Si O O O Si O O O O O O O Si O O Si Si O O Si O O Si O O Si O Si O Si O Si O O O Si O O O O O Si Si O O O Si O O O O Si O O Si O O O O O Si O Si O Si Si Si O O O O Hf O O O Hf Hf O Hf O Hf Hf O O Hf O O O O Hf O O O O Hf Hf O O O Hf O O Hf O O O O Hf O Hf Hf O O Hf Hf Hf O O O O O O O O O Hf O O Hf Hf Hf Hf O O O O Hf O O O O O O O B O O O In O B O O B B B B In O O O", "tags": "00010101100101010011101101110001011110000001000010010101011110101100010112121211111222221212111212222222112122211212121121221211112122121122211111111111111111111111", "positions_angstrom": [[7.743, 0.365, 5.348], [9.655, 6.299, 7.967], [7.18, 1.645, 6.223], [8.537, 5.693, 10.652], [1.966, 5.513, 5.55], [2.776, 3.939, 9.494], [10.245, 7.582, 7.182], [2.71, 9.209, 10.053], [9.884, 0.245, 10.203], [6.762, 8.245, 5.154], [7.498, 1.3, 7.801], [3.228, 2.705, 11.704], [8.402, 5.485, 7.316], [7.986, 0.246, 12.247], [0.429, 5.288, 7.888], [8.787, 1.177, 13.282], [3.124, 0.401, 6.574], [3.268, 7.054, 7.312], [4.328, 9.493, 16.06], [3.299, 4.172, 11.009], [4.824, 4.648, 11.229], [9.973, 4.476, 5.596], [5.595, 5.996, 10.728], [4.174, 9.118, 10.616], [5.882, 6.712, 7.141], [1.958, 6.922, 11.923], [7.012, 5.464, 10.14], [7.373, 10.018, 9.868], [1.796, 0.036, 7.444], [5.55, 1.588, 6.024], [4.544, 6.226, 7.899], [1.868, 7.964, 10.67], [3.195, 3.532, 7.991], [9.246, 6.619, 9.493], [10.151, 3.37, 11.817], [8.923, 2.52, 12.402], [9.549, 4.42, 10.76], [1.057, 1.199, 8.339], [6.973, 10.341, 8.35], [4.412, 6.795, 5.014], [4.245, 4.676, 7.517], [9.366, 8.758, 5.162], [4.045, 2.17, 8.1], [5.636, 7.178, 11.824], [7.913, 9.271, 5.743], [8.308, 4.665, 5.919], [7.144, 5.593, 5.115], [2.264, 9.379, 8.49], [0.459, 3.88, 13.143], [2.872, 6.86, 5.735], [5.365, 10.351, 7.992], [4.69, 6.506, 9.462], [7.734, 9.245, 7.391], [2.125, 0.33, 10.677], [6.051, 6.814, 5.529], [0.61, 2.453, 10.826], [7.751, 3.126, 5.893], [8.617, 9.979, 10.943], [5.098, 8.437, 17.034], [1.846, 1.115, 13.197], [0.636, 6.957, 12.759], [1.903, 3.441, 6.979], [8.341, 6.147, 12.173], [0.908, 4.65, 6.456], [2.394, 5.414, 11.563], [2.971, 1.172, 12.094], [0.64, 10.018, 6.473], [0.274, 8.526, 5.982], [4.538, 0.976, 7.142], [0.712, 1.107, 9.956], [1.712, 7.989, 5.344], [9.135, 8.603, 11.492], [8.129, 2.513, 16.79], [1.964, 5.794, 21.165], [9.631, 2.282, 18.845], [9.937, 2.299, 20.958], [8.622, 8.938, 14.348], [1.965, 9.295, 21.168], [4.28, 2.277, 18.841], [4.24, 5.809, 18.86], [8.521, 0.507, 18.485], [9.73, 9.313, 18.885], [0.462, 9.3, 17.352], [3.431, 9.293, 22.565], [6.095, 0.55, 21.463], [7.21, 2.301, 21.166], [4.683, 5.799, 20.981], [6.095, 7.548, 21.463], [0.35, 2.245, 17.333], [4.726, 0.547, 22.938], [2.99, 9.45, 17.047], [7.541, 4.05, 22.982], [9.316, 7.473, 13.192], [3.271, 4.008, 19.06], [0.551, 4.053, 19.176], [7.208, 9.3, 21.168], [5.089, 0.374, 16.122], [3.431, 2.293, 22.565], [8.688, 2.298, 22.546], [9.98, 7.549, 22.912], [7.539, 0.551, 22.981], [9.936, 5.798, 20.958], [3.43, 5.793, 22.563], [4.682, 9.299, 20.982], [0.552, 7.571, 19.287], [1.664, 0.617, 17.451], [2.283, 7.543, 22.981], [7.385, 9.419, 16.278], [2.283, 4.044, 22.981], [4.726, 7.545, 22.938], [0.851, 0.544, 21.446], [5.782, 4.096, 19.397], [1.69, 7.559, 17.401], [0.851, 4.043, 21.443], [5.739, 2.509, 17.424], [2.282, 0.543, 22.986], [6.913, 4.136, 17.735], [8.688, 5.797, 22.545], [1.732, 3.932, 17.422], [2.906, 2.295, 17.283], [9.981, 4.045, 22.914], [8.22, 5.714, 16.915], [9.978, 0.548, 22.914], [4.726, 4.047, 22.939], [5.711, 7.583, 19.368], [4.684, 2.3, 20.982], [5.844, 0.351, 18.996], [1.251, 4.044, 15.424], [4.33, 9.225, 18.921], [3.132, 7.618, 18.959], [1.965, 2.292, 21.167], [4.896, 8.882, 12.599], [0.85, 7.544, 21.443], [8.686, 9.298, 22.546], [6.81, 0.728, 17.211], [7.21, 5.799, 21.166], [9.361, 6.364, 14.921], [8.452, 3.97, 19.006], [7.541, 7.548, 22.98], [6.095, 4.049, 21.464], [9.936, 9.298, 20.958], [3.23, 0.494, 19.043], [0.508, 0.584, 19.317], [8.494, 7.747, 18.706], [6.283, 9.09, 14.081], [3.815, 8.95, 14.601], [2.682, 5.756, 17.398], [9.399, 6.072, 16.191], [1.429, 0.569, 15.45], [10.191, 0.593, 13.79], [9.523, 3.357, 15.014], [6.881, 7.48, 17.482], [7.985, 1.532, 14.695], [8.616, 2.495, 15.484], [2.007, 7.536, 15.312], [0.04, 6.149, 17.022], [2.816, 7.97, 14.393], [0.293, 3.784, 14.531], [0.998, 0.748, 14.208], [7.415, 9.165, 14.86], [9.612, 5.844, 18.917], [4.238, 0.313, 12.487], [3.056, 7.633, 13.015], [5.65, 5.697, 17.386]]}, "structure_after_r2SCAN": {"cell_angstrom": [10.5, 10.5, 28.0], "elements": "O Si Si Si O O O Si O O O O O O O Si O O Si Si O O Si O O Si O O Si O Si O Si O Si O O O Si O O O O O Si Si O O O Si O O O O Si O O Si O O O O O Si O Si O Si Si Si O O O O Hf O O O Hf Hf O Hf O Hf Hf O O Hf O O O O Hf O O O O Hf Hf O O O Hf O O Hf O O O O Hf O Hf Hf O O Hf Hf Hf O O O O O O O O O Hf O O Hf Hf Hf Hf O O O O Hf O O O O O O O B O O O In O B O O B B B B In O O O", "tags": "00010101100101010011101101110001011110000001000010010101011110101100010112121211111222221212111212222222112122211212121121221211112122121122211111111111111111111111", "positions_angstrom": [[7.743, 0.365, 5.348], [9.655, 6.299, 7.967], [7.18, 1.645, 6.223], [8.43, 5.738, 10.535], [1.966, 5.513, 5.55], [2.738, 3.892, 9.492], [10.245, 7.582, 7.182], [2.611, 9.183, 10.046], [9.786, 0.271, 10.085], [6.762, 8.245, 5.154], [7.498, 1.3, 7.801], [3.044, 2.708, 11.765], [8.402, 5.485, 7.316], [7.845, 0.291, 12.118], [0.429, 5.288, 7.888], [8.642, 1.316, 13.042], [3.124, 0.401, 6.574], [3.268, 7.054, 7.312], [3.988, 9.879, 15.771], [3.214, 4.144, 11.012], [4.749, 4.595, 11.23], [9.973, 4.476, 5.596], [5.507, 5.951, 10.715], [4.078, 9.051, 10.572], [5.882, 6.712, 7.141], [1.829, 6.895, 11.858], [6.908, 5.454, 10.057], [7.291, 9.95, 9.852], [1.796, 0.036, 7.444], [5.55, 1.588, 6.024], [4.544, 6.226, 7.899], [1.733, 7.946, 10.614], [3.195, 3.532, 7.991], [9.164, 6.708, 9.44], [9.97, 3.419, 11.636], [8.644, 2.671, 12.169], [9.458, 4.478, 10.554], [1.057, 1.199, 8.339], [6.973, 10.341, 8.35], [4.412, 6.795, 5.014], [4.245, 4.676, 7.517], [9.366, 8.758, 5.162], [4.045, 2.17, 8.1], [5.542, 7.122, 11.821], [7.913, 9.271, 5.743], [8.308, 4.665, 5.919], [7.144, 5.593, 5.115], [2.264, 9.379, 8.49], [0.258, 3.924, 12.966], [2.872, 6.86, 5.735], [5.365, 10.351, 7.992], [4.604, 6.485, 9.467], [7.734, 9.245, 7.391], [2.023, 0.31, 10.688], [6.051, 6.814, 5.529], [0.483, 2.461, 10.756], [7.751, 3.126, 5.893], [8.557, 10.011, 10.87], [4.725, 8.888, 16.832], [2.002, 0.834, 13.32], [0.503, 6.912, 12.688], [1.903, 3.441, 6.979], [8.24, 6.203, 12.045], [0.908, 4.65, 6.456], [2.316, 5.406, 11.52], [2.944, 1.135, 12.07], [0.64, 10.018, 6.473], [0.274, 8.526, 5.982], [4.538, 0.976, 7.142], [0.642, 1.105, 9.924], [1.712, 7.989, 5.344], [9.126, 8.668, 11.434], [7.684, 2.793, 16.464], [1.415, 6.115, 20.892], [9.134, 2.599, 18.595], [9.388, 2.62, 20.686], [8.58, 9.004, 14.337], [1.416, 9.615, 20.895], [3.82, 2.584, 18.558], [3.769, 6.139, 18.578], [8.042, 0.826, 18.237], [9.249, 9.614, 18.602], [0.068, 9.599, 17.124], [2.881, 9.614, 22.292], [5.546, 0.871, 21.19], [6.661, 2.622, 20.893], [4.133, 6.12, 20.708], [5.546, 7.869, 21.191], [-0.094, 2.608, 17.14], [4.176, 0.868, 22.665], [2.637, 9.963, 16.691], [6.992, 4.371, 22.709], [9.201, 7.526, 13.081], [2.791, 4.316, 18.794], [0.037, 4.392, 18.951], [6.658, 9.62, 20.896], [4.849, 0.692, 15.636], [2.881, 2.614, 22.292], [8.138, 2.619, 22.273], [9.43, 7.869, 22.64], [6.99, 0.872, 22.708], [9.387, 6.118, 20.685], [2.88, 6.114, 22.29], [4.133, 9.62, 20.709], [0.05, 7.877, 19.027], [1.19, 0.948, 17.224], [1.733, 7.864, 22.709], [7.144, 9.653, 16.114], [1.733, 4.364, 22.708], [4.177, 7.866, 22.666], [0.301, 0.864, 21.173], [5.277, 4.426, 19.094], [1.21, 7.84, 17.124], [0.301, 4.364, 21.171], [5.3, 2.795, 17.145], [1.733, 0.864, 22.713], [6.417, 4.441, 17.428], [8.138, 6.118, 22.273], [1.293, 4.241, 17.22], [2.469, 2.589, 17.016], [9.432, 4.366, 22.641], [7.764, 6.016, 16.663], [9.429, 0.869, 22.641], [4.177, 4.368, 22.667], [5.187, 7.881, 19.104], [4.134, 2.621, 20.71], [5.338, 0.687, 18.68], [0.94, 4.343, 15.221], [3.842, 9.593, 18.65], [2.64, 7.99, 18.606], [1.416, 2.613, 20.895], [4.831, 8.876, 12.494], [0.301, 7.865, 21.171], [8.137, 9.618, 22.273], [6.41, 1.029, 16.908], [6.66, 6.12, 20.894], [9.027, 6.285, 14.665], [7.931, 4.263, 18.711], [6.991, 7.869, 22.707], [5.546, 4.37, 21.191], [9.386, 9.619, 20.686], [2.721, 0.827, 18.836], [-0.008, 0.89, 19.056], [8.006, 8.044, 18.501], [6.246, 9.088, 13.914], [3.638, 9.094, 14.383], [2.244, 6.065, 17.143], [8.974, 6.236, 15.958], [0.738, 0.97, 15.283], [10.176, 0.831, 13.164], [9.256, 3.55, 14.808], [6.424, 7.793, 17.242], [7.943, 1.571, 14.511], [8.366, 2.672, 15.25], [1.688, 7.88, 15.09], [-0.406, 6.41, 16.801], [2.613, 8.138, 14.204], [0.018, 3.97, 14.335], [0.792, 0.892, 13.966], [7.332, 9.273, 14.741], [9.096, 6.15, 18.665], [4.301, 0.362, 12.296], [2.925, 7.638, 12.918], [5.183, 6.034, 17.094]]}, "run_times": ["melt and quench of 2 cells with the learned potential PET-MAD, 64 runs (164 atoms): 2,029 to 5,369 s each on 4 vCPUs (AMD EPYC, Intel Xeon).", "r²SCAN relaxation, 127 runs (164 atoms): 110 to 740 s each on 16 vCPUs (AMD EPYC, Intel Xeon).", "HSE06 single point, 4 runs (164 atoms): 589 to 679 s each on 16 vCPUs (AMD EPYC)."]}